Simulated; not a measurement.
{"formula": "Y4AuCSb", "space_group": "Cmcm", "property": "electric field gradients and quadrupole couplings", "method": {"name": "r²SCAN", "program": "dft", "known_error": "These runs use's own PAW data, which differ from the ground state's."}, "notes": ["The gradients are for atoms at rest. Vzz is the tensor's principal value of largest size. A coupling is the size of eQVzz/h, for the isotope's tabulated quadrupole moment Q (Stone, IAEA, INDC(NDS)-0833, 2021). A site's number counts its element's sites in the structure's order.", "Spin–orbit coupling is left out, which can move the gradients at and beside Au and Sb. In our tests it moved some heavy elements' by next to nothing, and Bi's in Bi₂Se₃ by over half."], "caution": "Some of these results are doubtful; see the notes after them.", "values": {"sites": {"Y1": {"Vzz_1e21_V_per_m2": -7.79, "asymmetry": 0.91}, "Y2": {"Vzz_1e21_V_per_m2": -13.3, "asymmetry": 0.58}, "Y3": {"Vzz_1e21_V_per_m2": -22.9, "asymmetry": 0.08}, "Au": {"Vzz_1e21_V_per_m2": 44.4, "asymmetry": 0.27, "Vzz_axis": "along b (towards a neighbouring Y)", "isotope": "197Au", "quadrupole_coupling_size_MHz": 587, "highest_NQR_line_MHz": 297}, "C": {"Vzz_1e21_V_per_m2": 0.78, "asymmetry": 0.49}, "Sb": {"Vzz_1e21_V_per_m2": -9.89, "asymmetry": 0.0, "isotope": "121Sb", "quadrupole_coupling_size_MHz": 130, "highest_NQR_line_MHz": 39.0}}}, "structure": {"cell": {"a": 6.823, "b": 15.056, "c": 6.78}, "sites": [["Y", "4c", 0, 0.0745, 0.25], ["Y", "4c", 0, 0.4105, 0.25], ["Y", "8d", 0.25, 0.25, 0], ["Au", "4c", 0, 0.8822, 0.25], ["C", "4c", 0, 0.2501, 0.25], ["Sb", "4c", 0, 0.6126, 0.25]], "relaxed_in": "r²SCAN", "starting_structure": "a calculated one from the Alexandria database"}, "ground_state": {"method": "r²SCAN", "program": "dft", "energy_above_hull_meV_per_atom": 40, "magnetic_order": "none"}, "notes_on_the_results": {"notes": ["By Löwdin's projections in the DFT code, Au's d orbitals hold 9.60 electrons, and dxy + dx²−y² − (dxz + dyz)/2 − dz² is +0.03, with z along the axis of Vzz. These counts move charge from anions to cations, so they compare only between sites with like neighbours, and to about 0.03 electron. A positive imbalance makes Vzz more positive, but uneven p orbitals, which aren't counted, often outweigh it.", "The gradient at Au is less sure than the known error says. Those of linear gold(I) were 11 to 38% too small, and those of square-planar gold(III) up to 1.9 mm/s off, most of all where the measured one is near zero.", "At Y1, Y2, Y3, C and Sb, a coarser mesh of k-points may change the gradient by up to a quarter, or by 0.04 × 10²¹ V/m² where it is small.", "Where the asymmetry is near 1, Vzz's sign and axis say little."]}, "run_times": {"this_property": ["r²SCAN single point with electric field gradients (14 atoms, 640 k-points): 3.4 min on 4 vCPUs (Intel Xeon).", "r²SCAN single point with electric field gradients on a coarser k-mesh as a check (14 atoms, 256 k-points): 2.0 min on 4 vCPUs (Intel Xeon).", "r²SCAN single point (14 atoms, 256 k-points): 17 s on 16 vCPUs (AMD EPYC).", "Together these used 26 vCPU-minutes."]}}